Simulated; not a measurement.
{"formula": "Sr3Mg3Ag2", "space_group": "Pnma", "property": "relaxed structure and formation energy", "method": {"name": "r²SCAN", "program": "dft", "known_error": "On alloys and other crystals with few anions or none in our tests, it missed measured formation enthalpies by 0.05 eV per atom and volumes by 1.5% on average. Its competing phases and elements may have used any of our builds. Put on one zero, their energies agreed within 0.13 meV per atom in nine of ten, but about one magnetic run in fifty ended in another state."}, "notes": ["A learned potential took the relaxation's first steps, and DFT finished it. No distortion of lower symmetry was looked for, except any that an order of spins or orbitals brings, so the crystal may be unstable against one.", "The hull is built from a list of measured and predicted phases of these elements, in the same method. Most of those were relaxed by a learned potential and then loosely by DFT, which in a few left the potential's cell as it was.", "In our tests the cohesive energies of 22 transition metals missed by 0.4 eV per atom on average, and a compound carries its elements' errors in proportion.", "The states at the Fermi level are averaged over about 0.1 eV.", "A label such as Sr1 counts that element's sites, in the structure's order.", "The formation energy is relative to fcc Sr (ferromagnetic in r²SCAN, unlike the real metal; the moments lower that metal by about 8 meV per Sr atom), hcp Mg and fcc Ag.", "Our list of phases has no other structure of this formula, so none was compared."], "values": {"formation_energy_eV_per_atom": -0.16, "energy_above_hull_meV_per_atom": 42, "cohesive_energy_eV_per_atom": 2.19, "band_gap_eV": 0.0, "states_at_fermi_level_per_eV_per_atom": 0.68, "unenhanced_sommerfeld_coefficient_mJ_per_K2_per_mol_of_atoms": 1.6, "density_g_per_cm3": 3.72, "volume_Å3_per_atom": 30.77, "magnetic_order": "none", "dimensions_of_bonding": 3, "is_polar": false, "nearest_neighbours_Å": {"Mg–Ag": 2.87, "Sr–Ag": 3.37, "Sr–Mg": 3.38}, "neighbours": {"Sr1": "5 Mg at 3.38 to 3.79 Å, 4 Ag (2 at 3.49 and 2 at 3.58 Å) and 6 Sr (2 at 4.12 and 4 at 4.31 Å)", "Sr2": "3 Ag (1 at 3.37, 1 at 3.43 and 1 at 3.50 Å), 7 Mg at 3.54 to 3.72 Å and 4 Sr (1 at 4.11, 1 at 4.12 and 2 at 4.31 Å) [1 more Ag at 4.25 Å]", "Mg1": "2 Ag at 2.92 Å (117° apart) and 7 Sr at 3.38 to 3.59 Å", "Mg2": "3 Ag (1 at 2.87 and 2 at 2.89 Å), 3 Mg (1 at 3.50 and 2 at 3.67 Å) and 6 Sr at 3.60 to 3.79 Å", "Ag": "4 Mg (1 at 2.87, 2 at 2.89 and 1 at 2.92 Å) and 5 Sr at 3.37 to 3.58 Å"}, "lowest_mixture_of_other_formulas": [{"formula": "SrMg2", "space_group": "P6_3/mmc", "share_of_atoms": 0.375, "formation_energy_eV_per_atom": -0.111, "structure_is_from": "the Materials Project"}, {"formula": "SrMgAg", "space_group": "Pnma", "share_of_atoms": 0.375, "formation_energy_eV_per_atom": -0.234, "structure_is_from": "OQMD"}, {"formula": "SrAg", "space_group": "Pnma", "share_of_atoms": 0.25, "formation_energy_eV_per_atom": -0.289, "structure_is_from": "the Materials Project"}], "energy_above_that_mixture_meV_per_atom": 42}, "structure": {"cell": {"a": 8.805, "b": 17.533, "c": 6.377}, "sites": [["Sr", "4c", 0.1736, 0.25, 0.1291], ["Sr", "8d", 0.0354, 0.1088, 0.6096], ["Mg", "4c", 0.3305, 0.25, 0.6126], ["Mg", "8d", 0.1715, 0.0339, 0.102], ["Ag", "8d", 0.1186, 0.6081, 0.8845]], "relaxed_in": "r²SCAN", "before_relaxation": {"source": "a calculated one from the Alexandria database", "space_group": "Pnma", "cell": {"a": 8.855, "b": 17.567, "c": 6.378}, "sites": [["Sr", "4c", 0.1724, 0.25, 0.1289], ["Sr", "8d", 0.035, 0.1094, 0.6112], ["Mg", "4c", 0.3282, 0.25, 0.6156], ["Mg", "8d", 0.1738, 0.0337, 0.1048], ["Ag", "8d", 0.1168, 0.6086, 0.8857]]}}, "notes_on_the_results": {"notes": ["No moments survive from a start with parallel spins."]}, "run_times": {"relaxation_and_ground_state": ["The learned potential PET-MAD, first guess at the structure, which DFT may not use (32 atoms): 12 s on 4 vCPUs (Intel Xeon).", "r²SCAN single point, 4 runs (32 atoms): from 14 s (32 k-points, light settings) to 83 s (12 k-points, spin-polarised) on 16 vCPUs, summing to 3.1 min.", "r²SCAN relaxation (32 atoms, 48 k-points, 4 steps): 56 s on 16 vCPUs (Intel Xeon).", "r²SCAN single point with band energies (32 atoms, 48 k-points, bands at 70 k-points): 41 s on 16 vCPUs (AMD EPYC).", "Together these used 77 vCPU-minutes."]}}